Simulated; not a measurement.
{"material": "amorphous SiO₂/largely crystalline HfO₂ with an oxide layer of 50% Ga and 50% Sn", "family": "dipole layers between amorphous silica and largely crystalline hafnia", "design": {"dopant": "Sn", "codopant": "Ga", "share": 50}, "added_cations_1e14_per_cm2": {"Ga": 3.63, "Sn": 3.63}, "method": "Learned potentials made this structure. NEP89 quenched the two films, and PET-MAD relaxed them, and then, with every mass set to 25 u, melted the middle of the stack at 5000 K, held it at 3200 K for 4.5 ps, cooled it to 1400 K in 9 ps and then to 100 K, and relaxed it. r²SCAN at 500 eV (PAW, Γ point, dipole correction) then relaxed it for up to 12 steps, towards 0.12 eV/Å. Atoms tagged 0 stayed where the potentials put them, and those tagged 2 moved as one body. The undoped stacks' and crystalline oxides' values were calculated beforehand in the DFT code, with the same PAW files. A threshold shift is the vacuum step of a blank, which is the same stack with a layer of HfO₂, less this stack's.", "check_against_measurements": "This method missed its check: for six elements, differences between mean shifts were 0.32 V off, where 0.25 was allowed and predicting no change gives 0.44. That supports a large change's direction, and not its size. The other quantities are unchecked. No measured shift was compared for Ga. No measured shift was compared for Sn.", "limits": "There is no silicon channel, gate metal or fixed charge, and the layer was put at the interface by hand. The potentials have no explicit long-range electrostatics. PET-MAD's energies favour large dipoles more than r²SCAN's do, so it probably exaggerates differences between layers. The slab's free faces can set its gap. The melt's height is fixed by an assumed volume for each oxide, which the added thickness mostly repeats.", "note": "This is one small glass. Its step scatters from glass to glass by 0.6 to 1.2 V, depending on the layer, so only the mean of many is a prediction. A state's shares are as the DFT code divides it among the atoms, and another division would give other shares.", "zero_of_the_shifts": "The blank only adds HfO₂ to HfO₂, which should shift nothing, yet its vacuum step lies 0.26 ± 0.05 V from that of the stack with no layer, for an unknown cause. So the zero of these shifts is unsure by about that much, and those from the blank were mostly more negative than the measured ones.", "threshold_shift_of_all_cells_V": {"mean": 0.035, "standard_error": 0.071, "cells": 122, "mean_from_the_stack_with_no_layer": 0.296}, "r2SCAN": {"vacuum_step_hafnia_less_silica_eV": -2.105, "slab_gap_eV": 3.514, "highest_filled_state_shares": {"O": 0.95, "Si": 0.01, "Hf": 0.02, "Sn": 0.01, "Ga": 0.01}, "lowest_empty_state_shares": {"O": 0.59, "Si": 0.03, "Hf": 0.07, "Sn": 0.26, "Ga": 0.05}, "threshold_shift_V": 0.483, "largest_force_left_eV_per_angstrom": 0.109, "dopants": {"Ga": {"effective_coordination_number": 4.28, "oxygen_bond_angstrom": 1.873, "share_of_its_oxygens_on_Si": 0.27, "share_of_its_oxygens_on_Hf": 0.6}, "Sn": {"effective_coordination_number": 4.46, "oxygen_bond_angstrom": 1.995, "share_of_its_oxygens_on_Si": 0.24, "share_of_its_oxygens_on_Hf": 0.65}}, "Si_O_Si_bridges": 43, "oxygens_on_one_Si": 10, "O_O_bonds": 0}, "structure_from_the_learned_potentials": {"cell_angstrom": [10.5, 10.5, 29.0], "elements": "O Si O Si O O O Si Si Si Si O O O O O O O Si O O O O O O O O Si Si O O O Si Si Si Si O O O O O Si O Si Si O O Si O O O Si Si Si O O Si O O O O O O O O O O Si Si O O Si O O O O Hf O Hf O Hf O O O O O O O Hf O O O O Hf O Hf Hf Hf Hf Hf O O O O O O O O Hf Hf O O O O O O O O Hf Hf O O Hf O Hf O O Hf O Hf O Hf O O Hf O Hf O Hf Hf O Hf O O O O O Sn Sn O O Ga O Ga O O Ga Sn O O O O O Ga O Sn", "tags": "1110001101110111100011001101110100101100111100011110000000010000010000011221121111111212211212212211222212111121112221121222222221121121221211221111111111111111111111", "positions_angstrom": [[8.249, 5.12, 12.174], [9.626, 3.952, 16.489], [8.468, 1.286, 10.377], [8.991, 2.382, 6.531], [5.299, 9.043, 7.43], [9.316, 6.219, 5.445], [2.057, 0.668, 13.529], [8.86, 0.97, 11.923], [4.609, 7.704, 8.013], [2.087, 4.64, 11.721], [5.344, 2.409, 11.124], [2.07, 0.4, 10.769], [9.418, 9.768, 7.792], [10.457, 1.162, 12.063], [7.036, 5.464, 9.95], [1.891, 7.514, 10.262], [4.049, 5.56, 9.587], [3.86, 3.095, 8.318], [1.38, 1.75, 6.89], [6.755, 5.609, 5.437], [2.671, 3.798, 12.989], [4.405, 7.899, 9.667], [10.026, 8.776, 5.444], [5.055, 3.831, 6.178], [5.767, 3.855, 11.811], [8.462, 9.986, 12.362], [8.08, 2.36, 7.885], [3.374, 6.833, 10.392], [9.703, 5.534, 11.558], [3.016, 6.041, 11.822], [10.437, 7.407, 7.642], [6.271, 2.521, 9.793], [5.292, 5.45, 6.111], [2.692, 6.386, 6.462], [2.883, 1.184, 9.627], [8.342, 5.941, 9.07], [5.889, 6.454, 12.168], [9.634, 5.468, 9.921], [0.071, 2.704, 6.803], [8.96, 0.892, 5.826], [2.121, 4.136, 10.142], [1.289, 0.26, 12.172], [0.487, 4.683, 12.051], [0.632, 8.101, 11.141], [9.948, 10.167, 6.294], [8.339, 5.241, 7.63], [8.464, 3.611, 5.612], [7.431, 1.602, 9.168], [10.151, 7.056, 11.89], [1.016, 9.156, 12.289], [5.641, 1.108, 12.06], [4.161, 2.634, 6.796], [5.199, 0.071, 7.945], [8.218, 5.172, 6.011], [0.951, 0.298, 6.292], [2.693, 2.35, 6.124], [10.4, 7.28, 6.012], [2.547, 5.174, 7.555], [3.906, 0.121, 8.923], [10.279, 8.856, 10.0], [8.208, 7.57, 8.911], [5.4, 6.366, 7.478], [3.919, 6.022, 5.428], [6.625, 0.3, 8.652], [1.715, 1.569, 8.453], [3.802, 2.194, 10.603], [4.995, 1.237, 6.819], [9.597, 8.398, 8.642], [3.162, 4.442, 8.883], [3.12, 7.67, 7.356], [1.366, 6.71, 5.61], [6.693, 5.208, 11.534], [3.532, 2.258, 18.383], [1.99, 9.705, 23.568], [1.991, 6.207, 23.572], [4.59, 0.666, 14.771], [4.422, 4.534, 19.363], [1.988, 2.704, 23.569], [9.538, 7.63, 19.373], [0.439, 6.113, 19.881], [9.783, 1.119, 19.431], [9.131, 8.017, 14.638], [3.118, 9.968, 19.373], [5.723, 4.171, 17.854], [2.404, 7.855, 18.545], [4.395, 4.457, 21.559], [1.402, 9.031, 16.045], [9.645, 4.462, 21.558], [3.141, 7.956, 23.144], [5.673, 9.676, 19.916], [2.478, 4.463, 18.891], [9.648, 7.955, 21.559], [0.788, 1.147, 18.027], [3.137, 0.955, 23.141], [6.916, 0.958, 21.755], [1.779, 6.066, 17.841], [0.555, 9.705, 22.039], [5.806, 6.206, 22.043], [1.696, 9.761, 17.903], [4.389, 1.939, 16.338], [9.642, 0.961, 21.556], [1.67, 4.457, 21.754], [9.681, 9.709, 23.507], [9.679, 2.709, 23.509], [5.255, 6.286, 19.956], [9.683, 6.207, 23.514], [8.387, 2.751, 19.766], [0.047, 9.639, 19.616], [6.979, 9.795, 17.337], [9.536, 4.452, 19.47], [6.92, 4.458, 21.753], [8.368, 6.076, 19.528], [0.412, 2.773, 19.942], [4.676, 3.858, 15.441], [4.391, 0.956, 21.559], [7.242, 6.206, 23.572], [4.432, 9.708, 23.516], [8.418, 4.021, 17.6], [4.488, 0.842, 19.507], [8.387, 0.957, 23.14], [8.329, 8.442, 17.84], [4.432, 6.204, 23.512], [8.391, 7.956, 23.143], [1.675, 7.956, 21.753], [3.138, 4.454, 23.143], [7.239, 2.709, 23.57], [6.922, 7.955, 21.754], [5.802, 2.708, 22.042], [7.241, 9.705, 23.569], [7.026, 2.615, 18.271], [4.314, 6.308, 14.749], [5.803, 9.706, 22.044], [5.397, 8.617, 17.555], [8.193, 0.775, 18.193], [0.552, 2.707, 22.04], [6.229, 8.853, 13.62], [8.389, 4.457, 23.142], [1.666, 0.956, 21.752], [8.899, 6.968, 16.189], [0.554, 6.208, 22.043], [5.607, 2.717, 19.909], [4.403, 8.043, 19.174], [4.397, 7.962, 21.562], [4.429, 2.706, 23.511], [10.427, 7.048, 17.605], [8.18, 2.019, 13.01], [5.668, 0.964, 17.814], [5.345, 5.58, 16.357], [2.864, 4.457, 14.825], [4.033, 6.132, 17.79], [7.696, 10.332, 15.412], [8.02, 9.131, 13.856], [9.646, 2.532, 15.73], [5.026, 7.392, 13.47], [3.124, 0.241, 16.74], [2.466, 2.851, 16.095], [5.123, 10.322, 13.204], [2.733, 9.923, 14.896], [6.657, 2.412, 16.119], [3.788, 8.924, 13.404], [6.992, 6.528, 16.101], [9.54, 5.202, 15.522], [1.881, 5.717, 15.918], [1.773, 2.804, 17.928], [0.333, 4.122, 17.628], [8.026, 1.766, 14.92]]}, "structure_after_r2SCAN": {"cell_angstrom": [10.5, 10.5, 29.0], "elements": "O Si O Si O O O Si Si Si Si O O O O O O O Si O O O O O O O O Si Si O O O Si Si Si Si O O O O O Si O Si Si O O Si O O O Si Si Si O O Si O O O O O O O O O O Si Si O O Si O O O O Hf O Hf O Hf O O O O O O O Hf O O O O Hf O Hf Hf Hf Hf Hf O O O O O O O O Hf Hf O O O O O O O O Hf Hf O O Hf O Hf O O Hf O Hf O Hf O O Hf O Hf O Hf Hf O Hf O O O O O Sn Sn O O Ga O Ga O O Ga Sn O O O O O Ga O Sn", "tags": "1110001101110111100011001101110100101100111100011110000000010000010000011221121111111212211212212211222212111121112221121222222221121121221211221111111111111111111111", "positions_angstrom": [[8.27, 5.116, 12.146], [10.163, 3.834, 16.18], [8.558, 1.278, 10.265], [8.991, 2.382, 6.531], [5.299, 9.043, 7.43], [9.316, 6.219, 5.445], [2.182, 0.653, 13.472], [8.965, 0.916, 11.778], [4.609, 7.704, 8.013], [2.094, 4.6, 11.685], [5.398, 2.398, 11.037], [2.114, 0.379, 10.73], [9.418, 9.768, 7.792], [10.546, 1.105, 12.051], [7.052, 5.392, 9.896], [1.923, 7.464, 10.232], [4.081, 5.516, 9.606], [3.86, 3.095, 8.318], [1.38, 1.75, 6.89], [6.755, 5.609, 5.437], [2.752, 3.691, 12.858], [4.423, 7.866, 9.667], [10.026, 8.776, 5.444], [5.055, 3.831, 6.178], [5.811, 3.814, 11.793], [8.56, 9.921, 12.183], [8.08, 2.36, 7.885], [3.406, 6.793, 10.396], [9.737, 5.515, 11.537], [3.015, 6.002, 11.821], [10.437, 7.407, 7.642], [6.309, 2.576, 9.711], [5.292, 5.45, 6.111], [2.692, 6.386, 6.462], [2.9, 1.198, 9.605], [8.342, 5.941, 9.07], [5.908, 6.444, 11.983], [9.65, 5.477, 9.906], [0.071, 2.704, 6.803], [8.96, 0.892, 5.826], [2.101, 4.124, 10.104], [1.389, 0.216, 12.142], [0.502, 4.638, 12.035], [0.683, 8.072, 11.111], [9.948, 10.167, 6.294], [8.339, 5.241, 7.63], [8.464, 3.611, 5.612], [7.443, 1.599, 9.137], [10.2, 7.034, 11.869], [1.12, 9.113, 12.258], [5.829, 1.019, 11.775], [4.161, 2.634, 6.796], [5.199, 0.071, 7.945], [8.218, 5.172, 6.011], [0.951, 0.298, 6.292], [2.693, 2.35, 6.124], [10.4, 7.28, 6.012], [2.547, 5.174, 7.555], [3.906, 0.121, 8.923], [10.314, 8.836, 9.99], [8.208, 7.57, 8.911], [5.4, 6.366, 7.478], [3.919, 6.022, 5.428], [6.625, 0.3, 8.652], [1.715, 1.569, 8.453], [3.835, 2.194, 10.589], [4.995, 1.237, 6.819], [9.597, 8.398, 8.642], [3.162, 4.442, 8.883], [3.12, 7.67, 7.356], [1.366, 6.71, 5.61], [6.728, 5.159, 11.471], [4.085, 2.158, 18.226], [2.682, 9.543, 23.217], [2.683, 6.046, 23.221], [4.927, 0.707, 14.471], [4.98, 4.353, 19.043], [2.681, 2.543, 23.217], [10.114, 7.486, 19.061], [1.053, 5.973, 19.538], [10.374, 0.964, 19.094], [9.563, 7.974, 14.434], [3.752, 9.768, 19.153], [6.185, 3.934, 17.48], [2.994, 7.704, 18.251], [5.088, 4.296, 21.208], [1.914, 8.95, 15.844], [10.337, 4.301, 21.206], [3.833, 7.794, 22.793], [6.398, 9.526, 19.492], [3.032, 4.355, 18.634], [10.341, 7.793, 21.208], [1.35, 0.992, 17.713], [3.83, 0.794, 22.79], [7.608, 0.796, 21.404], [2.322, 5.938, 17.561], [1.247, 9.544, 21.688], [6.498, 6.045, 21.692], [2.286, 9.616, 17.688], [4.938, 1.909, 16.09], [10.334, 0.8, 21.205], [2.362, 4.296, 21.403], [10.374, 9.548, 23.156], [10.372, 2.548, 23.157], [5.902, 6.099, 19.607], [10.375, 6.045, 23.163], [9.042, 2.613, 19.438], [0.671, 9.483, 19.3], [7.462, 9.61, 17.202], [10.133, 4.323, 19.142], [7.612, 4.297, 21.402], [8.968, 5.924, 19.271], [1.09, 2.621, 19.576], [5.191, 3.757, 15.023], [5.084, 0.795, 21.207], [7.934, 6.045, 23.22], [5.124, 9.546, 23.165], [8.951, 3.94, 17.294], [5.086, 0.673, 19.168], [9.079, 0.796, 22.789], [8.844, 8.25, 17.596], [5.124, 6.043, 23.161], [9.084, 7.794, 22.792], [2.367, 7.795, 21.401], [3.83, 4.293, 22.791], [7.931, 2.547, 23.218], [7.614, 7.794, 21.403], [6.494, 2.546, 21.691], [7.933, 9.544, 23.218], [7.622, 2.475, 17.961], [4.7, 6.24, 14.607], [6.495, 9.544, 21.692], [5.883, 8.425, 17.199], [8.746, 0.628, 17.928], [1.245, 2.546, 21.688], [6.537, 8.78, 13.542], [9.082, 4.296, 22.791], [2.359, 0.795, 21.401], [9.413, 6.818, 15.912], [1.247, 6.046, 21.692], [6.271, 2.552, 19.583], [4.99, 7.837, 18.851], [5.089, 7.801, 21.21], [5.121, 2.545, 23.16], [10.968, 6.912, 17.302], [8.276, 1.956, 12.858], [6.222, 0.85, 17.478], [5.872, 5.414, 16.04], [3.33, 4.378, 14.584], [4.589, 5.951, 17.516], [8.129, 10.206, 15.262], [8.345, 9.007, 13.701], [10.171, 2.377, 15.479], [5.265, 7.41, 13.353], [3.703, 0.152, 16.556], [3.047, 2.815, 15.953], [5.514, 10.261, 12.986], [3.136, 9.976, 14.702], [7.179, 2.372, 15.844], [4.092, 8.934, 13.198], [7.512, 6.359, 15.811], [10.064, 5.069, 15.197], [2.315, 5.622, 15.64], [2.303, 2.683, 17.775], [0.868, 3.997, 17.328], [8.532, 1.602, 14.73]]}, "run_times": ["melt and quench of 2 cells with the learned potential PET-MAD, 64 runs (166 atoms): 2,485 to 5,979 s each on 4 vCPUs (AMD EPYC, Intel Xeon).", "r²SCAN relaxation, 128 runs (166 atoms): 150 to 1,558 s each on 16 vCPUs (AMD EPYC, Intel Xeon).", "HSE06 single point, 4 runs (166 atoms): 434 to 637 s each on 16 vCPUs (AMD EPYC)."]}